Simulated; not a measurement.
{"formula": "CdTe", "space_group": "F-43m", "property": "point defect", "of": {"defect": "interstitial H"}, "method": {"name": "r²SCAN+rVV10 supercell at one k-point, searched from several starting structures in PBEsol, corrected for its size, and set against HSE06's band edges, with the energies of the states that are stable or nearly so from a larger supercell of 128 atoms", "program": "VASP 6.6.1, with our DFT code for the band edges and the permittivity, and pydefect 0.10.1 for the correction", "known_error": "Hydrogen's levels were 0.07 eV from measured ones on average in eight semiconductors; formation energies were 0.5 eV off for Schottky and Frenkel pairs, nearly all in halides, and a like calculation of neutral oxygen vacancies was 0.8 eV off; those tests had no larger supercell."}, "notes": ["Charges from +1 to −1 were calculated, in a supercell of 54 atoms whose images lie 13.8 Å apart. There, at one mean-value k-point, away from Γ, VASP relaxed eleven defect structures with PBEsol, and then, with r²SCAN+rVV10, the best at each charge that the defect held. A relaxation stops, often at its first step in the second functional, once it is predicted to gain under 4 meV more in the first or 8 meV in the second, and that gain is counted. One that runs out of steps may have up to 50 meV left. The size correction (after Kumagai and Oba) uses a static permittivity of 10.5.", "H₂ is taken as no richer than at 1000 K and 1 bar, and all else is at 0 K.", "Only the nearest neighbours are listed, so longer bonds may be left out.", "The remaining notes are on the crystal's structure and ground state.", "Without spin–orbit coupling, a narrow gap in r²SCAN+rVV10 of a compound of Sb, Te, Hg or Tl can be too wide as well as too narrow.", "With spin–orbit coupling a gap in r²SCAN+rVV10 is usually too narrow, so it needn't be nearer the real one than the gap without."], "caution": "Some of these results are doubtful; see the notes after them.", "values": {"host_band_gap_eV": 1.57, "stable_charges": [1, -1], "transition_levels": [{"charges": "+1/-1", "above_valence_band_eV": 1.15, "below_conduction_band_eV": 0.42}], "formation_energy_with_fermi_level_at_valence_band_top_eV": {"+1": 1.06, "-1": 3.36}, "formation_energy_with_fermi_level_in_mid_gap_eV": 1.85, "growth_for_these_energies": {"favours_the_defect": "most", "chemical_potentials_from_elements_at_0_K_eV": {"H": -0.71}, "in_equilibrium_with": ["H₂ gas at 1000 K and 1 bar"]}}, "structure": {"cell": {"a": 6.52}, "sites": [["Cd", "4a", 0, 0, 0], ["Te", "4c", 0.25, 0.25, 0.25]], "relaxed_in": "r²SCAN+rVV10", "starting_structure": "a measured one from the Crystallography Open Database"}, "ground_state": {"method": "r²SCAN+rVV10", "program": "our DFT code", "energy_above_hull_meV_per_atom": 0, "magnetic_order": "none"}, "notes_on_the_results": {"notes": ["Aligned by the mean electrostatic potential, HSE06's valence-band top lies 0.22 eV below r²SCAN+rVV10's, and its conduction-band bottom 0.19 eV above r²SCAN+rVV10's, whose gap is 1.17 eV with the supercell's settings. These values leave out spin–orbit coupling, which narrows the ground state's gap by 0.26 eV. Unless it is said below, a deep level stays put while those edges move, so its depth changes by that edge's shift.", "With r²SCAN+rVV10, VASP also relaxed the states that are stable or nearly so in a larger supercell, of 128 atoms whose images lie 18.4 Å apart, and corrected them likewise. That changed their energies by −0.05 eV at +1, −0.09 eV at 0 and +0.01 eV at −1. The results include those changes, while the structures and any other state's energy are the first cell's. Counting from the valence-band top, the first cell alone gave (+1/−1) at 1.12 eV.", "The level (+1/−1) takes more than one electron at once (negative U), and there the charge 0 lies 0.34 eV higher with its electron self-trapped (and its self-interaction taken out).", "At a charge of +1, it has 1 Te at 1.69 Å. At a charge of −1, it has 2 Cd at 1.93 to 1.99 Å, and 2 Cd atoms have moved 0.8 Å towards it.", "These further numbers aren't settled. The distortion that traps the electron costs 0.74 eV, so that its light would peak at 0.74 eV.", "With the Fermi level at the valence-band top, the formation energy is 2.55 eV at a charge of 0. By these runs that charge is never stable."]}, "run_times": {"this_property": ["Our DFT code, r²SCAN single point, 2 runs (2 atoms): 2 s (5×5×5 k-mesh) and 3 s (8×8×8 k-mesh) on 4 vCPUs (Intel Xeon 6975P-C).", "Our DFT code, r²SCAN single point with band energies, 3 runs (2 atoms): from 3 s (7×7×7 k-mesh, bands at 4 k-points) to 5 s (5×5×5 k-mesh, bands at 2 k-points) on 4 vCPUs, summing to 12 s.", "Our DFT code, HSE06 single point (2 atoms, 6×6×6 k-mesh): 4 s on 16 vCPUs (AMD EPYC).", "Our DFT code, r²SCAN DFPT Γ-point phonons, permittivity and Born charges with their ground state (2 atoms, 7×7×7 k-mesh, 10×10×10 k-mesh for the density and further k-points of its own for the field's response): 36 s on 4 vCPUs (AMD EPYC).", "pydefect, finite-size charge corrections, 17 runs: 2 to 3 s each on 4 vCPUs, summing to 35 s.", "Its runs, timed or not, include those on the perfect crystal, and any on an element, but not those behind its hull of competing phases."]}}